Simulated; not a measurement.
{"formula": "CuGaRhO4", "space_group": "P4_122", "property": "magnetic moments under pressure", "method": {"name": "r²SCAN, from cells of slightly less and more volume with the shape and atoms relaxed, at 0 K", "program": "dft", "known_error": "In our tests of r²SCAN on three strongly magnetic metals, the net moment's fall with pressure was within 12% of the measured one in two of them, but three times too small in YFe₂, and in 29 crystals whose d ln m/d ln V was 1 or more, another meta-GGA found no magnetic order in half, and typically differed by a factor of two in the rest."}, "notes": ["The remaining notes are on the crystal's structure and ground state.", "r²SCAN binds monovalent Cu in oxides too weakly against divalent Cu and the metal, by about 0.1 eV for each Cu atom in our test against measurement. So it makes Cu₂O unstable against CuO and Cu, though the real one is stable.", "Without a U, r²SCAN can turn an insulating oxide or halide with moments into a metal.", "r²SCAN can give a metal moments that are too large, or that the real one lacks, and can choose the wrong order."], "caution": "The crystal's structure or ground state is in some doubt; see the notes after the results.", "values": {"log_moment_slope_with_log_volume": -0.01, "hydrostatic_bulk_modulus_GPa": 171}, "structure": {"cell": {"a": 6.092, "c": 7.958}, "sites": [["Cu", "4c", 0.252, 0.252, 0.375], ["Ga", "4a", 0, 0.2457, 0], ["Rh", "4b", 0.5, 0.2481, 0], ["O", "8d", 0.0314, 0.2455, 0.7511], ["O", "8d", 0.2445, 0.4641, 1.0037]], "relaxed_in": "r²SCAN", "starting_structure": "a calculated one from the Open Quantum Materials Database"}, "ground_state": {"method": "r²SCAN", "program": "dft", "energy_above_hull_meV_per_atom": 31, "magnetic_order": "ferromagnetic", "kind_of_order_is_decided_in_this_method": false}, "notes_on_the_results": {"notes": ["With 2% less and more volume (steps of 0.02 in ln V), and the shape and atoms relaxed, in the same magnetic order, the pressure changes by +3.53 and −3.31 GPa, which is a bulk modulus of 171 GPa. Each 1% of volume changes a by 0.16% and c by 0.68%.", "The integral of the spin density's size, which is 0.15 μB per atom, changes by +0.02% when squeezed and by −0.02% when stretched, so d ln m/d ln V is −0.01. The net moment doesn't change.", "The remaining notes are on the crystal's structure and ground state.", "The magnetic order is undecided, since the lowest states are too close to rank with confidence."]}, "run_times": {"this_property": ["r²SCAN relaxation in a fixed cell, 5 runs (28 atoms, 288 k-points, spin-polarised): from 41 s (2 steps) to 3.4 min (5 steps) on 16 vCPUs, summing to 8.0 min."]}}